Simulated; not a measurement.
{"formula": "Sr2BiCrO6", "space_group": "C2/m", "property": "band gap and magnetic moments under pressure", "method": {"name": "r²SCAN+U (U = 1 eV on Cr), from cells of slightly less and more volume with the shape and atoms relaxed, at 0 K", "program": "dft", "known_error": "In our tests of r²SCAN on nine mostly stiff crystals without moments, the gap's dE/d ln V was on average 1.0 eV from the measured one and its dE/dP 7 meV per GPa, though a soft crystal's error per GPa can be many times that, and those tests say nothing of a magnet's slopes."}, "notes": ["The slopes leave out spin–orbit coupling, which can change them.", "The remaining notes are on the crystal's structure and ground state.", "In our tests on oxides, the gap in r²SCAN with a U missed measured ones by 0.5 eV on average, and was about as often too wide as too narrow.", "r²SCAN+U can choose the wrong magnetic order, or give one to a crystal that really has none."], "structure": {"cell": {"a": 9.822, "b": 5.672, "c": 5.75, "beta": 125.5}, "sites": [["Sr", "4i", 0.2484, 0, 0.741], ["Bi", "2a", 0, 0, 0], ["Cr", "2d", 0, 0.5, 0.5], ["O", "4i", 0.2561, 0, 0.1807], ["O", "8j", 0.0419, 0.2553, 0.298]], "relaxed_in": "r²SCAN+U (U = 1 eV on Cr)", "starting_structure": "a calculated one from the Alexandria database"}, "values": {"gap_slope_with_pressure_meV_per_GPa": 9.3, "gap_slope_with_log_volume_eV": -1.39, "least_direct_gap_slope_with_log_volume_eV": -1.9, "log_moment_slope_with_log_volume": 0.13, "hydrostatic_bulk_modulus_GPa": 149}, "ground_state": {"method": "r²SCAN+U", "program": "dft", "energy_above_hull_meV_per_atom": 83, "band_gap_eV": 0.84, "band_gap_with_spin_orbit_eV": 0.87, "magnetic_order": "ferromagnetic"}, "notes_on_the_results": {"notes": ["With 2% less and more volume (steps of 0.02 in ln V), and the shape and atoms relaxed, in the same magnetic order, the pressure changes by +3.13 and −2.85 GPa, which is a bulk modulus of 149 GPa. Each 1% of volume changes a by 0.33%, b by 0.36% and c by 0.27%, and the angles too.", "The r²SCAN+U gap changes by +28 meV when squeezed and by −28 meV when stretched, so dE/d ln V is −1.39 eV and dE/dP is 9.3 meV per GPa.", "The least direct gap changes by +39 meV when squeezed and by −37 meV when stretched, so its dE/d ln V is −1.90 eV and its dE/dP is 12.7 meV per GPa.", "The integral of the spin density's size, which is 0.32 μB per atom, changes by −0.25% when squeezed and by +0.27% when stretched, so d ln m/d ln V is 0.13. The net moment doesn't change."]}, "run_times": {"this_property": ["r²SCAN+U relaxation in a fixed cell, 7 runs (10 atoms, 300 k-points, spin-polarised): from 11 s (2 steps) to 39 s (4 steps) on 16 vCPUs (AMD EPYC), summing to 2.5 min.", "r²SCAN+U single point with band energies, 3 runs (10 atoms, 300 k-points, bands at 74 k-points, spin-polarised): 14 to 18 s each on 16 vCPUs (AMD EPYC), summing to 47 s.", "Together these used 53 vCPU-minutes."]}}